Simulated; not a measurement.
{"formula": "NbCrGe", "space_group": "P-62m", "property": "core-level shift in X-ray photoemission", "of": {"line": "Nb 3d", "reference": "niobium, in space group 229"}, "method": {"name": "r²SCAN without spin–orbit coupling, with a core electron lifted to the Fermi level on one atom in a supercell of 81 atoms, and the valence electrons relaxed (ΔSCF). Our own script subtracts the reference crystal's result", "program": "VASP 6.6.1", "known_error": "Our only tests on magnets were ten lines of Fe, Co, Ni, NiO, Co₃Sn₂S₂, CuBi₂O₄ and VN (to which r²SCAN gives moments), of which divalent Cu's lay 1.5 eV below the measured one, and the others from 0.7 below to 0.4 above, while in ionic oxides without moments most lines were about 1 eV too high."}, "notes": ["A positive shift is a higher binding energy than the reference's. The initial-state part is from the level's depth in the ground state, and the screening part is positive where the hole is screened less well than in the reference. Satellites, vibrations and surfaces are left out.", "The level's depth is from the crystal's own cell, and the screening part from two runs of the supercell with the same settings, with the hole and without. There the hole's atom is a species of its own, and the others may have softer PAW files.", "The reference was calculated at its measured structure.", "The remaining notes are on the crystal's structure and ground state.", "r²SCAN puts the magnetic metals Cr, Fe and Co too low in energy beside many of their compounds, so one that has been made can seem unstable, most of all where that element is among its competing phases.", "r²SCAN can give a metal moments that are too large, or that the real one lacks, and can choose the wrong order.", "r²SCAN's large moments on Cr made several metals' volumes over 5% too large in our tests."], "caution": "The crystal's structure or ground state is in some doubt; see the notes after the results.", "structure": {"cell": {"a": 6.617, "c": 3.686}, "sites": [["Nb", "3f", 0.4159, 0, 0], ["Cr", "3g", 0.7512, 0, 0.5], ["Ge", "1a", 0, 0, 0], ["Ge", "2d", "1/3", "2/3", 0.5]], "relaxed_in": "r²SCAN", "starting_structure": "a calculated one from the Materials Project"}, "values": {"binding_energy_from_the_fermi_level_eV": 203.32, "binding_energy_shift_eV": 1.02, "initial_state_part_eV": 1.17, "screening_part_eV": -0.15, "counted_from": "the Fermi level", "reference_counted_from": "the Fermi level"}, "ground_state": {"method": "r²SCAN", "program": "our DFT code", "energy_above_hull_meV_per_atom": 13, "magnetic_order": "ferromagnetic"}, "notes_on_the_results": {"notes": ["The spins were started in the crystal's ferromagnetic order. The reference, niobium, is calculated with no moments allowed, so any shift includes what the moments themselves do. The calculated moment on Nb, if it is real, would split the line into a multiplet. That is left out, since the level is averaged over both spins, so a spectrum's tallest peak may lie elsewhere. The hole changes its atom's valence moment from 0.4 to 0.1 μB. A real line then has satellites, and this is the energy of its best screened part.", "The remaining notes are on the crystal's structure and ground state.", "Learned potentials relaxed some other structures of this formula and put them higher, and DFT didn't calculate them, so one may still be lower."]}, "run_times": {"this_property": ["VASP, r²SCAN ground state with its core levels, 2 runs: 19 s (1 atom, 23×23×23 k-mesh) and 5.0 min (9 atoms, 896 k-points, spin-polarised) on 16 vCPUs.", "VASP, r²SCAN ΔSCF core-level binding energy from a ground state and a core-hole run, 2 runs: 7.2 min (27 atoms, 4×4×4 k-mesh) and 73 min (81 atoms, 3×3×3 k-mesh, spin-polarised) on 16 vCPUs.", "Together these used 23 vCPU-hours.", "Its runs, timed or not, include those on its reference."]}}